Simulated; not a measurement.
{"subject": "Segregation of Cu in place of Ru to the coincidence interface of RuAl(110) with Si-terminated 3C-SiC(111)", "series": ["Guests in place of Ru at the coincidence interface of RuAl(110) with Si-terminated 3C-SiC(111), in which the guest changes", "Cu in place of Ru at the interfaces of RuAl (CsCl type), in which the other material or the faces that meet changes"], "method": "Plane-wave PAW r²SCAN, at a cutoff of 450 eV, with no spin–orbit coupling, zero-point energy or entropy. The periodic cell has 316 sites and one guest for every 1.64 nm² of the interface, 12.3 Å from its images. Its size is fixed, and its second interface, whose atoms are held, is 12.6 Å away across the RuAl. The learned potential PET-MAD proposed forms at the interface from 104 starts. r²SCAN relaxed 8 of those forms, mostly the likeliest to be lowest. The perfect crystal, in a cell of 128 sites, was searched likewise. Throughout, the perfect crystal included, the guest replaces one Ru atom. It may prefer another sort of site, which isn't compared here. A guest beside a vacancy wasn't tried, and a large one may lie lower there. Nor was it tried on the sites of the SiC or inside that, where it may lie lower. Relaxations ran to 0.015 eV/Å, looser than the program's default, on 3 k-points with a Gaussian smearing of 0.25 eV. Each energy is a single point on 15 k-points, at a smearing of 0.15 eV, with a search for lower electronic states, extrapolated to no smearing. In those the program solves a few k-points and interpolates to the rest, which isn't its default, and the search's trials take a coarser mesh. The other cells' meshes are about as dense. The other methods are such single points on r²SCAN's lowest structures, scaled to their own volume of RuAl: PBEsol (390 eV, lengths × 0.9975) and RPBE (390 eV, lengths × 1.0131). Neighbours are an element's atoms up to 1.25 times as far as its nearest. A segregation energy is a form's energy less that of the guest's lowest form in the perfect crystal, so a negative one means that the interface binds it. Whether the guest would dissolve or precipitate isn't tested.", "known_errors": "In our tests on 6 cases at interfaces, twice the area moved the lowest segregation energy by 0.04 eV on average (8% of the mean size, and at most 0.11 eV), and the change in the work of separation by 0.07 eV on average (8% of the mean size, and at most 0.18 eV). Harder searches on other potentials found a form over 0.05 eV lower, in the bulk or at the interface, in none of 20 random cases, and on the faces in 4 of 20. None of those tests had a compound wire or SiO2. ", "lab_check": "Too few measurements could be compared to pass or fail our segregation energies at interfaces. Against the only one, a loosely measured enthalpy at Al's interface with Al₂O₃, r²SCAN bound the guest too weakly, by 57% of the measured size.", "clean_interface": {"method": "r²SCAN", "surface_cells_of_wire_and_partner": [13, 20], "angle_between_their_shortest_lattice_vectors_deg": 16.1, "wire_strain_percent": 0, "partner_principal_strains_percent": [0.8, -1.3], "wire_thickness_A": 12.6, "partner_thickness_A": 10.4, "wire_atoms_in_a_full_layer": 26, "wire_atoms_added_at_the_interface": 0, "wires_outer_layers": [{"atoms": 26, "spacing_from_the_partners_first_layer_A": 2.27}], "pairs_across_the_interface": {"Al-C": {"shortest_A": 3.01}, "Al-Si": {"shortest_A": 2.57, "within_2.78_A": {"pairs_per_nm2": 5.5, "mean_A": 2.66}}, "Ru-C": {"shortest_A": 2.39, "within_2.66_A": {"pairs_per_nm2": 2.4, "mean_A": 2.45}}, "Ru-Si": {"shortest_A": 2.36, "within_3.08_A": {"pairs_per_nm2": 14.7, "mean_A": 2.55}}}, "work_of_separation_J_m2": 3.78, "work_of_parting_one_layer_within_the_wire_J_m2": 4.19, "found_by": "learned potentials' searches over translations and the number of the wire's formula units, with the lowest forms relaxed in r²SCAN. The orientation and termination were chosen, and the interface was kept sharp."}, "doubts": ["Some of these results are doubtful; see the notes after them."], "in_the_perfect_crystal": [{"form": "in place of Ru", "r²SCAN": {"site_without_the_guest": {"neighbours": "8 Al at a mean 2.58 Å and 6 Ru at a mean 2.98 Å", "Voronoi_volume_A3": 13.3}, "guest_to_neighbours_A": {"Al": [2.64, 2.64, 2.64, 2.64, 2.64, 2.64, 2.64, 2.64], "Ru": [2.93, 2.93, 2.93, 2.93, 2.93, 2.93]}, "guest_Voronoi_volume_A3": 13.7, "largest_move_of_the_host_A": 0.06, "guest_Bader_charge_e": -0.72, "guest_Hirshfeld_moment_muB": 0.0}, "PBEsol": {"guest_Hirshfeld_moment_muB": 0.0}, "RPBE": {"guest_Hirshfeld_moment_muB": 0.0}}], "at_the_interface": [{"form": "in place of Ru, 1.1 Å from the plane", "such_places_per_nm2": 0.61, "r²SCAN": {"site_without_the_guest": {"neighbours": "1 Si at a mean 2.40 Å, 6 Al at a mean 2.60 Å, 4 Ru at a mean 2.96 Å and 2 C at a mean 3.27 Å", "Voronoi_volume_A3": 14.1}, "guest_to_neighbours_A": {"Si": [2.47], "Al": [2.51, 2.57, 2.59, 2.6, 2.6, 2.69], "Ru": [2.79, 2.81, 2.9, 2.96], "C": [3.26, 3.5, 3.93]}, "guest_Voronoi_volume_A3": 14.0, "largest_move_of_the_host_A": 0.14, "guest_Bader_charge_e": -0.72, "guest_Hirshfeld_moment_muB": 0.0, "segregation_energy_eV": -0.33}, "PBEsol": {"guest_Hirshfeld_moment_muB": 0.0}, "RPBE": {"guest_Hirshfeld_moment_muB": 0.0}}, {"form": "in place of Ru, 3.3 Å from the plane", "such_places_per_nm2": 0.61, "r²SCAN": {"site_without_the_guest": {"neighbours": "8 Al at a mean 2.56 Å and 6 Ru at a mean 2.98 Å", "Voronoi_volume_A3": 13.0}, "guest_to_neighbours_A": {"Al": [2.52, 2.58, 2.61, 2.62, 2.64, 2.65, 2.66, 2.67], "Ru": [2.86, 2.88, 2.89, 2.91, 2.97, 2.97]}, "guest_Voronoi_volume_A3": 13.4, "largest_move_of_the_host_A": 0.11, "guest_Bader_charge_e": -0.66, "guest_Hirshfeld_moment_muB": 0.0, "segregation_energy_eV": -0.08}}, {"form": "in place of Ru, 1.1 Å from the plane", "such_places_per_nm2": 0.61, "r²SCAN": {"site_without_the_guest": {"neighbours": "2 Si at a mean 2.72 Å, 6 Al at a mean 2.61 Å, 4 Ru at a mean 2.98 Å and 2 C at a mean 3.33 Å", "Voronoi_volume_A3": 14.2}, "guest_to_neighbours_A": {"Si": [2.56, 3.13], "Al": [2.57, 2.58, 2.58, 2.58, 2.58, 2.79], "Ru": [2.71, 2.83, 2.93, 2.97], "C": [3.2, 3.58, 3.99]}, "guest_Voronoi_volume_A3": 14.2, "largest_move_of_the_host_A": 0.16, "guest_Bader_charge_e": -0.66, "guest_Hirshfeld_moment_muB": 0.0, "segregation_energy_eV": -0.04}}, {"form": "in place of Ru, 3.2 Å from the plane", "such_places_per_nm2": 0.61, "r²SCAN": {"site_without_the_guest": {"neighbours": "8 Al at a mean 2.58 Å and 6 Ru at a mean 3.06 Å", "Voronoi_volume_A3": 13.3}, "guest_to_neighbours_A": {"Al": [2.58, 2.59, 2.6, 2.64, 2.65, 2.65, 2.67, 2.68], "Ru": [2.82, 2.84, 2.84, 2.87, 2.91]}, "guest_Voronoi_volume_A3": 13.6, "largest_move_of_the_host_A": 0.21, "guest_Bader_charge_e": -0.71, "guest_Hirshfeld_moment_muB": 0.0, "segregation_energy_eV": -0.02}}, {"form": "in place of Ru, 3.4 Å from the plane", "such_places_per_nm2": 0.61, "r²SCAN": {"site_without_the_guest": {"neighbours": "8 Al at a mean 2.55 Å and 6 Ru at a mean 2.98 Å", "Voronoi_volume_A3": 13.0}, "guest_to_neighbours_A": {"Al": [2.51, 2.56, 2.57, 2.6, 2.63, 2.64, 2.66, 2.67], "Ru": [2.85, 2.85, 2.89, 2.9, 3.01, 3.04]}, "guest_Voronoi_volume_A3": 13.3, "largest_move_of_the_host_A": 0.08, "guest_Bader_charge_e": -0.71, "guest_Hirshfeld_moment_muB": 0.0, "segregation_energy_eV": 0.01}}, {"form": "in place of Ru, 3.3 Å from the plane", "such_places_per_nm2": 0.61, "r²SCAN": {"site_without_the_guest": {"neighbours": "8 Al at a mean 2.56 Å and 6 Ru at a mean 3.00 Å", "Voronoi_volume_A3": 13.1}, "guest_to_neighbours_A": {"Al": [2.51, 2.6, 2.61, 2.62, 2.64, 2.64, 2.65, 2.65], "Ru": [2.85, 2.88, 2.88, 2.96, 2.98, 3.1]}, "guest_Voronoi_volume_A3": 13.4, "largest_move_of_the_host_A": 0.12, "guest_Bader_charge_e": -0.77, "guest_Hirshfeld_moment_muB": 0.0, "segregation_energy_eV": 0.03}}, {"form": "in place of Ru, 3.3 Å from the plane (the tightest site)", "such_places_per_nm2": 0.61, "r²SCAN": {"site_without_the_guest": {"neighbours": "8 Al at a mean 2.55 Å and 6 Ru at a mean 3.00 Å", "Voronoi_volume_A3": 12.9}, "guest_to_neighbours_A": {"Al": [2.52, 2.56, 2.57, 2.6, 2.62, 2.64, 2.65, 2.67], "Ru": [2.85, 2.88, 2.93, 2.97, 2.98, 3.05]}, "guest_Voronoi_volume_A3": 13.3, "largest_move_of_the_host_A": 0.14, "guest_Bader_charge_e": -0.85, "guest_Hirshfeld_moment_muB": 0.0, "segregation_energy_eV": 0.12}}, {"form": "in place of Ru, 1.1 Å from the plane (the roomiest site)", "such_places_per_nm2": 0.61, "r²SCAN": {"site_without_the_guest": {"neighbours": "1 C at a mean 2.39 Å, 3 Si at a mean 2.58 Å, 6 Al at a mean 2.77 Å and 4 Ru at a mean 3.22 Å", "Voronoi_volume_A3": 14.6}, "guest_off_that_site_A": 0.65, "guest_to_neighbours_A": {"Si": [2.47], "Al": [2.51, 2.56, 2.63, 2.65, 2.66, 2.71], "Ru": [2.95, 2.97, 2.99, 3.03], "C": [3.06, 3.73]}, "guest_Voronoi_volume_A3": 14.6, "largest_move_of_the_host_A": 0.41, "guest_Bader_charge_e": -0.73, "guest_Hirshfeld_moment_muB": 0.0, "segregation_energy_eV": 0.64}}], "lowest_form": {"segregation_energy_eV": {"r²SCAN": -0.33, "PBEsol": -0.42, "RPBE": -0.35}, "agreement": "The methods agree on the sign. In r²SCAN, PBEsol and RPBE the interface binds the guest. They span 0.09 eV, or 21% of the largest."}, "cohesion": {"method": "The cell is parted between its two materials by 13 Å of vacuum, with a dipole correction, and relaxed. The change in the work of separation is the guest's energy on the faces less that in its lowest form at the interface (Rice and Wang's measure), so a positive one strengthens it and a negative one embrittles it. This is ideal brittle parting, with no plasticity, and it matters only as far as the guest gathers there. r²SCAN relaxed 4 of the potential's forms on the faces. The two materials stay joined at the cell's second interface.", "lab_check": "This sort missed its lab check, of the sign of a guest's effect on adhesion. With the guest in the lowest form that counted on either face, r²SCAN (in some cases r²SCAN+rVV10) had the right sign in 12 of 13 cases where it lowers a measured adhesion, and in 6 of 11 where it raises one (3 of 11 before we found values on oxides' faces unsound, and stopped counting them). With the guest kept on the wire's face those were 9 of 13 and 9 of 11. Most of the measurements are loose, and a bare face can be far more reactive than a real one.", "doubts": ["Some of these results are doubtful; see the notes after them."], "with_the_guest_on_the_face_of_the_wire": {"form": "in place of Ru, in the outermost plane of the face of RuAl", "r²SCAN": {"site_without_the_guest": {"neighbours": "6 Al at a mean 2.58 Å and 4 Ru at a mean 2.98 Å"}, "guest_to_neighbours_A": {"Al": [2.56, 2.57, 2.63, 2.63, 2.63, 2.63], "Ru": [2.89, 2.89, 2.91, 2.92]}, "largest_move_of_the_host_A": 0.07, "guest_Bader_charge_e": -0.67, "guest_Hirshfeld_moment_muB": 0.0, "change_in_work_function_eV": -0.02, "segregation_energy_eV": -0.48}, "PBEsol": {"guest_Hirshfeld_moment_muB": 0.0}, "RPBE": {"guest_Hirshfeld_moment_muB": 0.0}, "change_in_work_of_separation_eV_per_guest": {"r²SCAN": -0.15, "PBEsol": -0.18, "RPBE": -0.18}, "at_this_coverage": {"r²SCAN": {"J_m2": -0.01, "percent_of_the_clean_work": -0.4}}, "agreement": "The methods agree on the sign. In r²SCAN, PBEsol and RPBE it lowers the work of separation of the interface. They span 0.03 eV, or 17% of the largest."}, "with_the_guest_on_the_face_of_the_other_material": {"form": "1.7 Å beyond the outermost plane of the face of SiC, with one Ru site left empty on the other face", "r²SCAN": {"site_without_the_guest": {"neighbours": "6 Al at a mean 2.58 Å and 4 Ru at a mean 2.98 Å"}, "guest_to_neighbours_A": {"Si": [2.39, 2.39, 2.4], "C": [2.52]}, "largest_move_of_the_host_A": 0.2, "guest_Bader_charge_e": -0.14, "guest_Hirshfeld_moment_muB": 0.56, "change_in_work_function_eV": -0.09, "segregation_energy_eV": 0.98}, "PBEsol": {"guest_Hirshfeld_moment_muB": 0.51}, "RPBE": {"guest_Hirshfeld_moment_muB": 0.52}, "change_in_work_of_separation_eV_per_guest": {"r²SCAN": 1.31, "PBEsol": 0.99, "RPBE": 0.82}, "at_this_coverage": {"r²SCAN": {"J_m2": 0.13, "percent_of_the_clean_work": 3.4}}, "agreement": "The methods agree on the sign. In r²SCAN, PBEsol and RPBE it raises the work of this parting, which isn't the easiest. They span 0.49 eV, or 37% of the largest."}, "notes_on_the_results": {"doubts": ["In r²SCAN, PBEsol and RPBE, on the faces, the cell without the guest is magnetic, and the guest can change its moments."]}}, "structure": {"about": "The lowest form at the interface, relaxed in r²SCAN, in Å, from the guest outwards. The interface is normal to z.", "cell": [[-8.948, 8.436, 0.0], [-5.965, -12.655, 0.0], [-0.541, -0.177, 22.971]], "atoms": "Cu 0.00 0.00 0.00; Si -0.80 -0.07 2.34; Al -1.48 0.00 -2.03; Al 1.55 -0.04 -2.04; Al 1.47 -2.13 -0.11; Al -1.42 -2.17 -0.04; Al -1.36 2.22 -0.03; Al 1.58 2.18 0.01; Ru -2.72 0.15 0.59; Ru 2.80 -0.03 0.21; Ru 0.07 2.07 -2.03; Ru 0.01 -2.12 -2.07; C 0.42 1.23 2.99; Si 2.18 0.80 2.39; C -0.36 -1.77 3.00; Si 1.40 -2.21 2.44; Si -0.06 3.00 2.41; C -2.56 0.37 2.96; Ru -2.94 2.05 -1.96; Ru 0.04 -0.02 -4.11; Ru -2.92 -2.11 -1.98; C 2.63 -0.91 3.07; Ru 3.00 2.07 -2.06; Ru 3.02 -2.15 -2.03; Ru 0.11 4.23 0.25; Si -1.64 -3.11 2.38; Ru 0.21 -4.29 0.10; Si -3.06 2.12 2.41; Si -3.83 -0.93 2.45; Al -4.42 -0.03 -1.90; Al -4.31 -2.18 0.01; Al -1.46 2.09 -4.11; Al 4.39 2.07 -0.02; Al -1.41 4.22 -1.93; Al 4.47 -0.05 -1.92; C -1.81 3.31 3.11; Al -1.46 -2.13 -4.16; Al 1.54 2.09 -4.16; Al -1.42 -4.26 -1.99; Al 1.52 4.23 -1.98; Al 1.56 -2.14 -4.14; Al -4.47 2.11 0.05; Al 1.51 -4.26 -2.10; Al 4.47 -2.22 -0.02; C 3.41 2.06 3.08; Ru -2.96 -0.03 -4.10; Si 0.41 1.21 4.91; Ru -2.93 4.18 0.17; Ru 3.05 -0.02 -4.10; Ru -2.83 -4.31 0.32; Si 4.36 -1.29 2.46; Ru 2.94 -4.27 0.14; Ru 3.08 4.22 0.07; Si -0.34 -1.77 4.92; C -3.34 -2.60 3.08; C 1.92 -3.86 3.12; Si 2.90 3.76 2.41; C 1.21 4.12 3.20; Si -2.57 0.34 4.92; Si 0.62 -5.03 2.40; C 0.90 -0.49 5.55; Si 2.65 -0.91 4.97; C -1.09 -4.71 3.16; Ru 5.80 -0.02 0.63; Ru 0.05 4.21 -4.08; Ru -5.82 -0.23 0.64; C -1.33 1.60 5.55; Ru 0.03 -4.26 -4.14; Si 5.15 1.67 2.47; Si -2.37 4.95 2.38; C -2.08 -1.35 5.55; Si 3.65 -4.25 2.39; C -4.79 2.49 3.08; Si 0.62 5.71 2.43; Si -1.82 3.31 4.97; C -5.56 -0.45 3.00; C 1.67 2.43 5.61; Si 3.40 2.05 4.96; Al -4.42 2.08 -4.09; Si -4.43 -3.96 2.32; Al -1.44 -0.03 -6.22; Al 1.55 -0.02 -6.20; Al -4.44 4.17 -1.96; Al -4.41 -4.23 -1.91; C 5.66 -0.06 2.99; Al -4.43 -2.14 -4.10; Al -1.46 6.28 0.07; Al 4.53 -2.15 -4.09; Al 4.52 2.09 -4.15; Al -1.34 -6.34 -0.03; Al 4.51 4.18 -2.08; C 4.87 -2.99 3.08; Si -3.33 -2.61 4.95; Ru -2.92 4.19 -4.04; Al 1.52 6.35 0.02; Ru 0.04 2.09 -6.22; Ru -5.90 -2.13 -1.94; C 0.17 -3.44 5.59; Ru -2.94 -4.23 -4.08; Ru 0.08 -2.14 -6.22; Si 1.91 -3.86 4.99; Si 1.18 4.14 5.02; Ru 3.02 4.20 -4.12; Ru 5.98 2.03 -2.01; Ru 3.04 -4.27 -4.10; Ru 0.04 6.37 -1.96; Al 1.50 -6.51 0.06; Ru 0.08 -6.38 -2.06; Si -2.37 -5.88 2.44; C 3.91 0.34 5.57; C 3.16 -2.59 5.62; Si -1.08 -4.70 5.00; C -1.11 6.22 3.07; C -4.31 0.76 5.55; Ru -5.90 -0.03 -4.07; Ru -2.93 2.07 -6.22; Ru -2.95 -2.13 -6.22; C 4.14 5.05 3.06; C -0.57 4.56 5.61; Ru 6.00 -0.03 -4.06; Ru 3.05 2.10 -6.24; Ru -2.94 6.34 -1.95; Ru 3.06 -2.14 -6.23; Ru 3.03 6.32 -2.02; Si -4.80 2.48 4.97; Ru 3.02 -6.40 -1.96; Si -6.83 -1.71 2.44; Si -5.57 -0.47 4.95; C 1.13 -6.75 3.07; Si 5.65 -0.08 4.94; Si 0.90 -0.50 7.46; Si 4.88 -3.01 4.97; C -2.83 -4.30 5.58; C -3.56 3.73 5.59; Al -1.44 4.20 -6.18; Al -4.43 -0.03 -6.23; Al -1.45 6.31 -4.09; C 6.38 2.92 3.07; Al 1.54 4.21 -6.22; Al 4.52 -0.01 -6.19; Al -1.46 -4.24 -6.24; Al 1.55 -4.25 -6.21; Al 1.54 6.32 -4.11; Al 7.42 2.08 -0.06; Al -1.44 -6.36 -4.14; Si -1.33 1.60 7.45; Al 1.55 -6.37 -4.14; C -5.07 -2.18 5.53; Si -2.07 -1.36 7.46; C 1.86 7.03 3.10; C 4.65 3.31 5.58; Si -1.09 6.23 4.95; Si 1.66 2.44 7.49; Si 2.86 -7.14 2.49; C -0.84 -0.09 8.08; C 2.42 5.40 5.62; Si 4.14 5.02 4.95; Si 0.17 -3.44 7.47; C 2.41 -5.56 5.61; Ru 0.07 -0.02 -8.32; Si -0.10 -8.02 2.36; Si -1.52 7.90 2.40; C 2.16 0.74 8.11; Si 3.91 0.33 7.48; Si 1.14 -6.78 4.96; C 1.42 -2.18 8.09; Ru -0.02 -8.50 0.05; Ru -0.06 8.49 0.43; C -0.57 -6.39 5.62; Si 3.15 -2.59 7.50; Si 6.38 2.90 4.95; C -0.08 2.85 8.10; Al -1.39 -2.12 -8.23; Si -4.31 0.75 7.47; Al -1.44 2.09 -8.31; Al 1.52 2.12 -8.30; Al -4.41 -4.24 -6.20; Al 1.60 -2.12 -8.31; Al -1.45 8.42 -1.92; Al 4.55 -4.26 -6.18; Al 4.53 4.21 -6.23; Si -0.57 4.55 7.49; C -1.56 -3.05 8.09; Al 7.51 2.08 -4.10; Si 1.89 7.07 4.97; Ru 0.06 6.32 -6.19; Ru 3.03 0.02 -8.32; Ru -5.94 -2.13 -6.21; Al 1.55 -8.51 -1.99; Ru -2.92 -0.05 -8.38; C -3.07 2.03 8.08; Ru 0.06 -6.35 -6.25; C 6.90 1.19 5.52; Ru 6.03 2.10 -6.25; C -3.81 -0.94 8.07; Si -2.82 -4.31 7.47; Si -3.56 3.73 7.48; C -2.81 6.68 5.58; Si -5.06 -2.19 7.44; Ru -2.96 6.30 -6.19; Ru 0.05 4.23 -8.33; C 0.15 7.51 5.56; C 4.42 -1.34 8.13; Ru 0.05 8.43 -4.06; Ru 0.08 -4.24 -8.36; C 2.92 3.71 8.10; Ru 3.04 6.32 -6.24; Si 4.65 3.30 7.47; Ru 3.05 -6.36 -6.23; Ru 0.06 -8.47 -4.12; Si 2.41 5.41 7.48; C 0.68 -5.13 8.11; Si 2.41 -5.56 7.49; Al -4.39 2.07 -8.33; Al -4.50 -2.11 -8.26; C -0.29 9.22 2.92; C 5.16 1.60 8.07; Al 4.51 -2.12 -8.35; Ru -2.93 4.18 -8.30; Al 4.55 2.10 -8.38; C -2.30 4.96 8.11; Ru 3.07 -4.27 -8.31; Ru -2.94 -4.19 -8.40; Ru 3.06 4.20 -8.35; Si -0.58 -6.39 7.49; C 3.66 -4.30 8.11; C 0.68 5.82 8.08; Si -0.85 -0.09 9.97; C -4.56 -3.89 8.06; C -6.04 1.17 8.12; Ru 6.01 -0.02 -8.28; Ru -5.92 0.01 -8.35; Si 2.16 0.72 10.02; C 1.66 -8.49 5.57; Si 1.40 -2.17 9.98; C -2.31 -5.99 8.11; Si -0.05 2.83 10.01; Si -2.81 6.66 7.49; Si -0.31 9.19 4.89; Al -1.50 6.30 -8.23; Al -1.44 -0.03 -10.39; Al 1.53 0.03 -10.38; Al -1.44 8.41 -6.17; Al 1.59 6.31 -8.31; Ru 0.07 -2.05 -10.37; Si 0.16 7.50 7.45; Al -1.42 -6.34 -8.35; Si -1.57 -3.04 10.02; Al 1.56 -8.45 -6.21; Al 1.54 -6.35 -8.36; Si -3.06 2.01 9.96; Ru 0.12 2.11 -10.42; C 0.41 1.12 10.62; C -6.79 -1.77 8.06; C -0.34 -1.76 10.56; Si -3.81 -0.98 9.99; Ru -2.88 -2.24 -10.30; C -2.62 0.33 10.61; C 2.69 -0.97 10.63; Si 2.90 3.71 9.99; Si 4.41 -1.37 10.04; Ru 2.99 -2.09 -10.49; Ru -2.91 2.03 -10.58; Ru 3.10 2.12 -10.51; Al -1.45 4.16 -10.31; Si 0.69 -5.11 10.00; Al 1.65 -4.17 -10.33; Al 4.49 -0.04 -10.33; C 3.42 2.01 10.56; Al -4.47 -0.01 -10.37; C -1.80 3.22 10.67; Al -1.34 -4.24 -10.40; Al 1.56 4.25 -10.38; Si 5.15 1.61 9.97; C 1.19 4.12 10.54; C -3.30 -2.65 10.58; Si -2.29 4.97 10.02; C -1.56 7.93 8.09; Si 1.66 -8.51 7.47; C -0.07 -8.09 8.11; Al 7.53 2.08 -8.38; Si 3.64 -4.29 9.99; C 1.92 -3.83 10.64; Si 0.68 5.82 9.99; Si -4.54 -3.87 9.94; C -1.05 -4.78 10.63; Si -6.03 1.11 10.04; Ru 0.06 8.39 -8.31; Si -2.33 -5.99 10.00; Ru 0.08 -8.45 -8.38; C -4.84 2.44 10.68; C -5.54 -0.60 10.60; Al 4.58 -4.23 -10.29; Al 4.59 4.23 -10.35; Ru -0.11 6.32 -10.31; C 5.69 -0.07 10.72; Ru -5.77 -2.16 -10.49; Al -4.50 -4.34 -10.45; Si -6.80 -1.82 9.96; C -1.03 6.22 10.56; Si -2.06 9.61 7.44; Ru 6.08 1.99 -10.55; Ru 0.13 -6.29 -10.69; C -4.02 5.36 10.59; Ru -2.96 6.28 -10.44; Ru 3.03 6.39 -10.44; C -4.05 -5.56 10.59; Ru 3.02 -6.34 -10.57; C 1.15 -6.82 10.64; C -6.26 -3.49 10.58; Si -1.53 7.91 9.99; Si -0.09 -8.12 9.99; C -1.81 -7.68 10.67; Al -1.47 8.43 -10.29; Al 1.54 -8.55 -10.39; C 0.43 -9.78 10.62"}, "notes_on_the_results": {"doubts": ["In r²SCAN, at the interface, the cell without the guest is magnetic, which may be an artefact."]}, "run_times": ["relaxations with the learned potential PET-MAD, which propose the guest's sites, 3 runs (128 to 316 atoms): 42 to 686 s each on 16 vCPUs (AMD EPYC, Intel Xeon).", "r²SCAN relaxation, 2 runs (128 atoms): 93 to 105 s each on 8 vCPUs (AMD EPYC).", "r²SCAN single point, with a search for lower electronic states, in the DFT code, 2 runs (128 atoms): 162 to 266 s each on 16 vCPUs (AMD EPYC).", "PBEsol stresses of the perfect crystal, for its lattice, in the DFT code (2 atoms): 5 s on 16 vCPUs (AMD EPYC).", "PBEsol single point, with a search for lower electronic states, in the DFT code (128 atoms): 89 s on 16 vCPUs (AMD EPYC).", "PBEsol single point, with a search for lower electronic states, in the DFT code, 4 runs (128 to 316 atoms): 22 to 41 s each on one H100.", "RPBE stresses of the perfect crystal, for its lattice, in the DFT code (2 atoms): 5 s on 16 vCPUs (AMD EPYC).", "RPBE single point, with a search for lower electronic states, in the DFT code (128 atoms): 112 s on 16 vCPUs (AMD EPYC).", "RPBE single point, with a search for lower electronic states, in the DFT code, 4 runs (128 to 316 atoms): 21 to 48 s each on one H100.", "r²SCAN relaxation, 3 runs (316 atoms): 16 to 52 s each on one H200.", "r²SCAN relaxation, 9 runs (316 atoms): 323 to 824 s each on 16 vCPUs (AMD EPYC, Intel Xeon).", "r²SCAN single point, with a search for lower electronic states, in the DFT code, 3 runs (316 atoms): 110 to 324 s each on one H200.", "r²SCAN single point, with a search for lower electronic states, in the DFT code, 12 runs (316 atoms): 78 to 130 s each on one H100.", "PBEsol single point, with a search for lower electronic states, in the DFT code, 2 runs (316 atoms): 38 to 41 s each on one H200.", "RPBE single point, with a search for lower electronic states, in the DFT code, 2 runs (316 atoms): 34 to 41 s each on one H200.", "r²SCAN relaxation, 7 runs (316 atoms): 53 to 63 s each on one H100."]}